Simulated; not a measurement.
{"formula": "YSc2PdO", "space_group": "P4/mmm", "property": "optical response and colour of a metal", "method": {"name": "r²SCAN", "program": "dft", "known_error": "In our tests on 21 metals, its reflectance near 633 nm missed the measured one by 4 percentage points in the median, but by 19 to 28 in copper, TiN and AuAl₂, and in an earlier test by 38 in VN."}, "notes": ["The spectrum is that of independent particles, without local fields or spin–orbit coupling. The free electrons' damping isn't calculated, but taken as 0.1 eV. The transitions between bands are smeared by 0.1 eV, and their lifetimes, which would smooth peaks and dips, are left out.", "A reflectance is a flat surface's at normal incidence, and the colour is that of its mirror reflection in daylight. They and ε are means over polarisations. The film is free-standing and has that mean ε, and the sunlight is AM1.5G. The sphere is far smaller than the wavelength, and a value for a range is a mean over photon energy. The dip is the lowest clear local minimum from 390 to 750 nm, and its place is only rough.", "These are the figures of the magnetic order that is given, and can change much with that order. The plasma energy and colour can be far off if the moments are false.", "The lowest plasmon is taken as the first energy at which ε₁ rises through zero with an ε₂ under 2, or under 5 if that zero is sharp. The strongest peak of energy loss can lie far higher. Over 8 eV ε₁ often grazes zero, so the plasmon can be many eV wide, and another zero could have counted. Its energy hasn't been tested against measurement."], "caution": "The crystal's structure or ground state is in some doubt; see the notes after the results.", "structure": {"cell": {"a": 4.317, "c": 4.769}, "sites": [["Y", "1a", 0, 0, 0], ["Sc", "2e", 0, 0.5, 0.5], ["Pd", "1c", 0.5, 0.5, 0], ["O", "1b", 0, 0, 0.5]], "relaxed_in": "r²SCAN", "starting_structure": "a calculated one from the Alexandria database"}, "values": {"unscreened_plasma_energy_of_free_electrons_eV": 3.2, "least_unscreened_plasma_energy_over_polarisations_eV": 3.04, "polarisation_of_plasmon_and_onset": "none, as they are those of the mean ε", "lowest_plasmon_eV": 8.11, "interband_onset_eV": null, "reflectance_percent": {"450 nm": 38, "550 nm": 47, "633 nm": 43, "650 nm": 43}, "permittivity_at_633_nm": {"ε1": 2.2, "ε2": 13}, "dip_in_reflectance": {"wavelength_nm": 420, "reflectance_percent": 36}, "interband_ε2": {"0.5 eV": 45, "0.75 eV": 29, "1 eV": 21, "1.25 eV": 17, "1.5 eV": 15, "2 eV": 13, "3 eV": 8.4, "5 eV": 7.3}, "colour_CIELAB": {"L*": 73, "a*": -5, "b*": 8, "C*": 9}, "sunlight_absorbed_by_an_opaque_piece_percent": 50, "daylight_through_a_10_nm_film_percent": 34, "width_of_hyperbolic_range_eV": 0.0, "absorption_of_a_small_sphere_in_water_um2_per_um3": {"400 to 700 nm": 21, "700 to 1350 nm": 8.4}, "mean_interband_ε2_from_800_to_2500_nm": 23}, "ground_state": {"method": "r²SCAN", "program": "dft", "energy_above_hull_meV_per_atom": 113, "magnetic_order": "ferromagnetic", "kind_of_order_is_decided_in_this_method": false}, "notes_on_the_results": {"notes": ["The free electrons' plasma energy is 3.20 eV (3.3 across c and 3.0 along c). The mean ε₁ first rises through zero at 1.52 eV, but with an ε₂ of 15 that is too damped to count as a plasmon. The lowest zero that is sharp, or has little loss, is the plasmon at 8.11 eV. By axis, the lowest plasmons are: none under 8 eV (a zero at 1.78 eV is too damped) across c and 7.89 eV (a zero at 0.91 eV is too damped) along c.", "The mean ε₂ of the transitions between bands is already over 1 at 0.3 eV, the lowest energy that is looked at, so no onset is given. A clear window, in which it stays under 1 just above the plasmon, is looked for only where the plasmon lies under 5 eV.", "The absorption of a small sphere of it in water has no strong, clear peak between 0.5 and 5 eV, but rises to 65 μm² per μm³ by 5 eV. The sphere's plasmon needs ε₁ near −3.5 and a small ε₂.", "From 0.92 eV to 1.70 eV, ε₁ is negative for one polarisation and positive for another, and that is the widest of several such stretches. But to count as hyperbolic it has to be larger in size than ε₂ in both, and no such range is 0.05 eV wide. Within that stretch it comes nearest at 1.40 eV, where ε is −2.9 + 16i across c and 3.0 + 15i along c.", "The remaining notes are on the crystal's structure and ground state.", "The magnetic order is undecided, since the lowest states are too close to rank with confidence. DFT often gives a metal weak moments that the real one lacks, so this one's may not be real."]}, "run_times": {"this_property": ["r²SCAN single point with independent-particle optics (5 atoms, 896 k-points, 448-point k-mesh for the optics, 77 bands, k·p interpolation between the k-points, spin-polarised): 40 s on 4 vCPUs (AMD EPYC)."]}}